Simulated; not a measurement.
{"property": "capture of carriers at a defect's level", "host": "hexagonal La₂O₃", "formula": "La2O3", "space_group": "P-3m1", "defect": "C on a site of O", "symbol": "C_O", "level": "(+4/+3)", "method": "Every value is calculated by DFT, and not measured, in our plane-wave PAW DFT code. Each is under its method's name: the screened hybrid HSE06; DD-r²SCAN, which is r²SCAN with a share of 1/ε∞ = 0.225 of unscreened exact exchange; the middle-range hybrid HISS; or plain r²SCAN, whose gap is too narrow. The cell has 120 sites, on r²SCAN's lattice, with one mean-value k-point and smooth cutoffs centred on 510 eV (HSE06 and HISS) and 540 eV (DD-r²SCAN and r²SCAN). Each charge's start came from a search of many sites, shapes and spins in r²SCAN and HSE06, on an earlier build. HSE06 relaxed those starts. To find two states that a downhill path joins, one charge's structure is then given the other charge and relaxed. Each method relaxed both states at those spins, and followed each along the line through the minima, with closed shells kept unpolarised. Lower electronic states were searched for at both minima's structures, and not at the other points. The points take a looser SCF tolerance than the default, which moved a test's energy by under 0.2 meV. Where the carrier leaves its orbital on the defect, the difference of the two curves is extended as a straight line. Levels have Kumagai and Oba's correction (Phys. Rev. B 89, 195205), and count from that method's own band edges. The ions beyond the cell are added, as a second vibration that a point charge displaces, to the relaxation energies, Huang–Rhys factors, light, barriers and cross-sections. Cross-sections follow Alkauskas, Yan and Van de Walle (Phys. Rev. B 90, 075202), on each method's anharmonic curves. All take HSE06's electron–phonon coupling with the bands within 26 meV of the edge, uncorrected for the cell's charge, and a point charge's Sommerfeld factor at HSE06's harmonic mean mass. That analysis is by our own code. There is no spin–orbit coupling, dispersion term, vibrational entropy or narrowing of the gap by vibrations.", "lab_check": {"result": "This kind missed most of the marks that were set before it was compared with measurements. Only its levels passed. The figures are HSE06's, mostly for Si, Ge and GaN, and no gate oxide or silicon nitride was checked.", "levels": "Passed in HSE06 and DD-r²SCAN, and missed in the other two. 55 of 57 were found, and missed by 0.13 eV on average (10% of the gap), and by up to 0.67. DD-r²SCAN's missed by 0.13, HISS's by 0.18 and r²SCAN's by 0.28. Differences within a host missed by 0.14 eV, which is 90% of their mean size, though those over 0.2 eV had the right sign in 93% of pairs. The only three in oxides (Ga₂O₃ and ZnO) were all about 0.4 eV too shallow (34 to 71% of their depth). HSE06's gaps of GaN and AlN are 8% too narrow, and the other hybrids' 5 to 16% too wide. Oxides' gaps may be further off.", "relaxation_energies": "Missed. 20 were too large by 0.17 eV on average (53% of the measured mean), as an offset and not a factor, and the other hybrids' were larger still. In GaN about 0.07 eV of that comes from how the measured ones are defined. Changes within a host were good to 28%, and those over 0.1 eV had the right sign in 96% of pairs. Ten phonon energies were 37% too low, largely as they leave out the ions beyond the cell.", "light": "Missed. All 16 energies were too low, by 0.45 eV on average (17%; DD-r²SCAN's missed by 12% and HISS's by 11%) and by up to 1.3 in ZnO, though changes over 0.2 eV within a host all had the right sign. Ten widths in GaN were within 11% on average, but their order was unreliable.", "cross_sections": "Missed badly. 30 of 44 got a value. The 16 that release under three times their relaxation energy were off by a median factor of 10, and by up to 10⁵. The other 14 were off by a median factor of about 6,000, and by up to 10¹⁰ or more, nearly all too low, as were all 7 at attractive centres.", "barriers": "Missed. The cross-sections' own had a value for only 11, which missed by 0.02 eV on average, or as much as their size. Of the 16 classical barriers on the curves, 8 were under 0.1 eV, and the rest were 0.12 to 2.3 eV. So a high barrier or a small cross-section here doesn't show that the real capture is slow."}, "known_error": "A random sample, of 69 levels of 25 defects, was repeated in HSE06 in a cell about twice as large, at one k-point. In gaps over 2 eV the levels moved by 0.3% of the gap on average, the relaxation energies by 1.5% of their mean and the barriers by 5% of theirs. In narrower gaps those were 1.3%, 7% and 27%, the last mostly in a few cases. Cross-sections typically moved under twofold, but at worst by over 10⁵ (in Ge). By the later, fuller set of those repeats, about one in nine distances between the minima, and one in seven Huang–Rhys factors, moved by 10% or more. Searching 26 crossings in all coordinates changed their barriers by about 20% of their mean, and lowered 5 by over 0.1 eV. In a small cell, VASP's HSE06 repeated 172 sums of the two relaxation energies to 0.3% of their mean in the wider gaps, and to 0.5% in the narrower. In one more it ended in another electronic state, and was 55% higher. A barrier that rests on an extended curve is rough. Searching 61 defects again, with three times the random moves, found a lower state at 7 of their 183 stable charges (4%).", "definitions": "Q is the mass-weighted distance along the straight line from the higher charge's minimum (x = 0) to the lower's (x = 1). A charge's relaxation energy is its energy at the other's structure above its own minimum. Its phonon energy is from the cell's curvature along Q about that minimum, and its Huang–Rhys factor counts the phonons in its relaxation. A barrier on the curves is the least classical energy at which the two states meet, with the carrier at its band's edge. Tunnelling or a crossing off the line can make a real activation energy far lower, and a repulsive centre's field adds to it. Marcus's is (released − λ)²/4λ, for the mean relaxation energy λ, where the two are within twofold. A capture is inverted if it releases more than the final charge's relaxation energy. Light's energies are vertical ones, between the level and that band's edge. They're given where they lie in the gap and both charges keep the carrier on the defect, and don't show that it glows. A width is at half height, for a Gaussian. It takes one vibration along the line for all those in the cell, and so is narrower than they would give wherever soft and stiff ones both take part. A cross-section is for direct capture by many phonons alone, into one final structure, and is the coefficient over √(3kT/m), with the density-of-states mass. It leaves out capture through excited or hydrogen-like states, other vibrations, Auger capture and light, so a real one can be far larger. The carrier is taken to be in its band, though many oxides trap holes by themselves. A host's atom between the sites, with an empty site beside it, has sometimes just swung aside by about 1 Å, with its bonds whole. A small v is a vacancy.", "notes_with_values_in_HSE06_unless_they_name_another_method": ["In this host HSE06 traps a hole with no defect, about 0.29 eV from its band's edge. So a defect binds one only by as much as its level is deeper than that."], "band_gap_eV": {"HSE06": 5.24, "DD-r²SCAN": 6.03, "HISS": 5.89, "r²SCAN": 4.23}, "level_above_valence_band_eV": {"HSE06": 2.7, "DD-r²SCAN": 3.08, "HISS": 3.2, "r²SCAN": 1.92}, "distance_between_the_minima_u½Å": {"HSE06": 3.43, "DD-r²SCAN": 3.33, "HISS": 3.31, "r²SCAN": 3.32}, "longest_move_of_an_atom_Å": {"HSE06": 0.17, "DD-r²SCAN": 0.16, "HISS": 0.16, "r²SCAN": 0.15}, "part_of_each_relaxation_energy_from_ions_beyond_the_cell_eV": 0.31, "states": [{"charge": 4, "net_spin_μB": 0, "structure_in_HSE06": "One O lies between the sites, with 1 C at 1.29 Å, 1 O at 2.17 Å and 3 La at 2.45 to 2.61 Å. One C lies 0.35 Å from a 6-fold site of O, with 2 O at 1.29 to 1.30 Å and 6 La at 2.81 to 3.10 Å. One O lies between the sites, with 1 C at 1.30 Å, 1 O at 2.17 Å and 3 La at 2.45 to 2.63 Å. A 4-fold site of O is empty, 3.38 Å from the O, 2.87 Å from the C and 1.71 Å from the O. A 4-fold site of O is empty, 1.76 Å from the O, 2.92 Å from the C and 3.41 Å from the O. The two empty sites are 3.94 Å apart.", "relaxation_energy_eV": {"HSE06": 1.32, "DD-r²SCAN": 1.38, "HISS": 1.43, "r²SCAN": 1.22}, "phonon_energy_meV": {"HSE06": 28, "DD-r²SCAN": 30, "HISS": 30, "r²SCAN": 28}, "Huang_Rhys_factor": {"HSE06": 41.0, "DD-r²SCAN": 41.0, "HISS": 42.0, "r²SCAN": 38.0}}, {"charge": 3, "net_spin_μB": 1, "structure_in_HSE06": "One O lies between the sites, with 1 C at 1.39 Å, 1 O at 2.26 Å and 3 La at 2.38 to 2.51 Å. One C lies on a 6-fold site of O, with 2 O at 1.39 Å and 6 La at 2.79 to 2.94 Å. One O lies between the sites, with 1 C at 1.39 Å, 1 O at 2.26 Å and 3 La at 2.38 to 2.51 Å. A 4-fold site of O is empty, 3.45 Å from the O, 3.00 Å from the C and 1.75 Å from the O. A 4-fold site of O is empty, 1.77 Å from the O, 3.02 Å from the C and 3.48 Å from the O. The two empty sites are 3.94 Å apart.", "relaxation_energy_eV": {"HSE06": 1.27, "DD-r²SCAN": 1.32, "HISS": 1.37, "r²SCAN": 1.18}, "phonon_energy_meV": {"HSE06": 26, "DD-r²SCAN": 27, "HISS": 28, "r²SCAN": 25}, "Huang_Rhys_factor": {"HSE06": 42.0, "DD-r²SCAN": 42.0, "HISS": 42.0, "r²SCAN": 39.0}}], "electron_capture": {"reaction": "C_O(+4) + e⁻ → C_O(+3)", "centre": "attractive", "energy_released_eV": {"HSE06": 2.53, "DD-r²SCAN": 2.96, "HISS": 2.69, "r²SCAN": 2.3}, "barrier_rests_on_an_extended_curve_in": "HSE06, DD-r²SCAN, HISS and r²SCAN", "Marcus's_barrier_eV": {"HSE06": 0.3, "DD-r²SCAN": 0.48, "HISS": 0.3, "r²SCAN": 0.25}, "emitted_light_eV": {"HSE06": 1.27, "DD-r²SCAN": 1.63, "HISS": 1.33, "r²SCAN": 1.13}, "its_width_at_0_K_eV": {"HSE06": 0.49, "DD-r²SCAN": 0.51, "HISS": 0.51, "r²SCAN": 0.47}, "absorbed_light_that_frees_the_carrier_eV": {"HSE06": 3.85, "DD-r²SCAN": 4.34, "HISS": 4.12, "r²SCAN": 3.52}, "doubts_on_the_cross_section": "An attractive centre often captures much faster through its hydrogen-like states.", "direct_multiphonon_cross_section_at_300_K_cm²": {"HSE06": 8.6e-19, "DD-r²SCAN": 3.7e-21, "HISS": 6.9e-19, "r²SCAN": 3.9e-18}, "its_range_among_the_hybrids_in_decades": 2.4, "in_HSE06": {"coupling_eV_per_u½Å": 0.0052, "coupling_taken_at": "C_O(+3)", "Sommerfeld_factor_at_300_K": 25.0, "coefficient_at_300_K_cm³_per_s": 9.9e-12, "cross_section_cm²": {"150 K": 1.3e-19, "450 K": 4.8e-18}, "its_activation_energy_near_300_K_eV": 0.1}}, "hole_capture": {"reaction": "C_O(+3) + h⁺ → C_O(+4)", "centre": "repulsive", "energy_released_eV": {"HSE06": 2.7, "DD-r²SCAN": 3.08, "HISS": 3.2, "r²SCAN": 1.92}, "Marcus's_barrier_eV": {"HSE06": 0.39, "DD-r²SCAN": 0.55, "HISS": 0.58, "r²SCAN": 0.11}, "emitted_light_eV": {"HSE06": 1.39, "DD-r²SCAN": 1.69, "HISS": 1.77, "r²SCAN": 0.7}, "its_width_at_0_K_eV": {"HSE06": 0.5, "DD-r²SCAN": 0.52, "HISS": 0.53, "r²SCAN": 0.48}, "absorbed_light_that_frees_the_carrier_eV": {"HSE06": 3.97, "DD-r²SCAN": 4.4, "HISS": 4.56, "r²SCAN": 3.1}, "doubts_on_the_cross_section": "A point charge overstates the repulsion of so heavy or weakly screened a carrier.", "direct_multiphonon_cross_section_at_300_K_cm²": {"HSE06": 5.4e-24, "DD-r²SCAN": "under 1e-24", "HISS": "under 1e-24", "r²SCAN": 8.4e-21}, "in_HSE06": {"coupling_eV_per_u½Å": 0.011, "coupling_taken_at": "C_O(+4)", "Sommerfeld_factor_at_300_K": 3.3e-05, "coefficient_at_300_K_cm³_per_s": 4.2e-17, "cross_section_cm²": {"150 K": "under 1e-24", "450 K": 2.6e-22}, "its_activation_energy_near_300_K_eV": 0.25}}, "agreement_between_methods": {"the_level_lies": {"in the gap's upper half": "HSE06, DD-r²SCAN and HISS", "in the gap's lower half": "r²SCAN"}, "the_lower_barrier_on_the_curves_is": {"neither, within 0.05 eV or both too high": "HSE06", "the hole's": "DD-r²SCAN and r²SCAN", "the electron's": "HISS"}, "the_electron's_capture_is": {"inverted": "HSE06, DD-r²SCAN, HISS and r²SCAN"}, "the_hole's_capture_is": {"inverted": "HSE06, DD-r²SCAN, HISS and r²SCAN"}, "range_of_λ_among_the_hybrids_as_percent_of_its_mean": 8}, "atoms_in_HSE06": {"orbital_that_takes_the_carrier": "By Löwdin's projections at x = 0.5 and one k-point, which can make like atoms differ, it has 45% on C1 (mostly p), 10% on O1 (mostly p), 10% on O2 (mostly p), 5% on La2 (mostly d) and 5% on La1 (mostly d), and 1% on the half of the atoms that is furthest from the defect.", "bonds_and_near_distances_that_change_most_Å_from_+4_to_+3": ["La10–C1 3.096 → 2.936", "La6–C1 3.086 → 2.932", "La2–O7 2.729 → 2.875", "La9–C1 3.018 → 2.875", "La1–O6 2.741 → 2.879", "La9–O2 2.628 → 2.511"], "columns": "atom | place at x = 0, in Å from the defect's middle | move to x = 1, in Å | moments at x = 0 and 1, in μB | Bader charges likewise", "nearest_atoms": ["O1 | -0.45 0.98 -0.49 | -0.03 0.04 -0.04 | 0.00 0.11 | -1.35 -1.32", "C1 | 0.58 0.32 -0.90 | 0.02 0.03 -0.16 | 0.00 0.44 | 1.11 0.47", "O2 | 0.61 -0.91 -0.47 | 0.03 -0.03 -0.07 | 0.00 0.10 | -1.34 -1.32", "La1 | 0.84 2.94 0.20 | 0.02 -0.10 0.02 | 0.00 0.06 | 2.12 2.11", "La2 | 2.96 -0.71 0.21 | -0.09 0.07 0.02 | 0.00 0.06 | 2.12 2.11", "La3 | -1.78 -1.00 0.17 | 0.08 0.04 -0.02 | 0.00 0.01 | 2.10 2.12", "La4 | 0.61 -4.28 0.14 | 0.01 0.01 -0.02 | 0.00 0.00 | 2.13 2.13", "La5 | -3.44 2.71 0.15 | 0.01 0.00 -0.01 | 0.00 0.00 | 2.13 2.13", "O3 | 0.59 -3.93 2.48 | 0.00 0.02 -0.01 | 0.00 0.00 | -1.41 -1.41", "O4 | -3.13 2.52 2.50 | 0.01 0.00 0.00 | 0.00 0.00 | -1.40 -1.41", "La6 | -1.44 1.63 -2.82 | 0.04 -0.06 0.01 | 0.00 0.05 | 2.15 2.14", "La7 | -1.33 1.47 3.54 | 0.01 0.01 0.01 | 0.00 0.00 | 2.14 2.14", "La8 | 0.60 -1.84 3.55 | 0.00 0.01 0.01 | 0.00 0.00 | 2.14 2.14", "La9 | 0.65 -1.96 -2.88 | -0.03 0.06 0.02 | 0.00 0.06 | 2.14 2.13", "O5 | 2.65 1.55 0.85 | 0.06 0.04 0.12 | 0.00 0.02 | -1.38 -1.38", "O6 | -1.39 3.78 -1.15 | -0.05 0.06 -0.04 | 0.00 0.00 | -1.46 -1.46", "O7 | 2.66 -3.03 -1.19 | 0.02 -0.08 -0.03 | 0.00 0.00 | -1.46 -1.46", "La10 | 2.66 1.56 -2.83 | -0.03 -0.02 0.00 | 0.00 0.03 | 2.12 2.12", "O8 | -1.32 -0.70 -3.28 | -0.07 -0.04 -0.08 | 0.00 0.01 | -1.40 -1.40"]}, "curves_in_HSE06": {"columns": "x | Q in u½Å | the cell's energy in eV above its own minimum, of C_O(+4) | of C_O(+3). Brackets mark a point that the curve leaves out, as one charge's electrons are changing their state there or before it, and a dash one that wasn't obtained.", "points": ["-1.50 | -5.13 | 2.605 | –", "-1.11 | -3.80 | 1.407 | –", "-0.74 | -2.52 | 0.608 | (2.612)", "-0.36 | -1.25 | 0.146 | 1.754", "0.00 | 0.00 | 0.000 | 0.957", "0.25 | 0.86 | 0.066 | 0.539", "0.50 | 1.71 | 0.261 | 0.239", "0.75 | 2.57 | 0.578 | 0.059", "1.00 | 3.43 | 1.009 | 0.000", "1.38 | 4.74 | 1.873 | 0.138", "1.80 | 6.18 | 3.058 | 0.595", "2.23 | 7.66 | 4.468 | 1.394", "2.69 | 9.24 | (6.036) | 2.593"]}, "host_crystal": {"primitive_cell_Å": ["3.9352 0.0000 0.0000", "-1.9676 3.4080 0.0000", "0.0000 0.0000 6.1270"], "supercell_matrix": [[2, 4, 0], [2, -2, 0], [-1, -2, -2]], "nearest_image_Å": 13.6, "means_over_directions_in_r²SCAN": {"optical_permittivity": 4.45, "static_permittivity": 26.2, "mean_longitudinal_optical_phonon_meV": 64}, "masses_of_one_band_and_valley_in_HSE06": {"electron": {"density_of_states": 1.0, "harmonic_mean": 1.0}, "hole": {"density_of_states": 2.3, "harmonic_mean": 1.9}}}, "notes_on_the_results": {"notes_with_values_in_HSE06_unless_they_name_another_method": ["This C_O(+4) lies 0.58 eV above the lowest that was found at that charge, and so is metastable. The level between the two charges' lowest states is at 3.29 eV from the valence band's edge.", "C_O(+3) is never the lowest charge (a negative U), by at least 0.35 eV: +4 and +2 are equal at 2.93 eV from the valence band's edge."]}, "run_times": ["HSE06 relaxation and search for lower electronic states in our DFT code, 4 runs (120 atoms): 21 to 31 s each on one H100.", "HSE06 in our DFT code: both charges' relaxations, the points of both curves, and the searches for lower electronic states (120 atoms): 158 s on one H100.", "HSE06 relaxation of the perfect supercell, and band edges in the primitive cell, in our DFT code (120 atoms): 19 s on one H200.", "HSE06 electron–phonon couplings with the band edges in our DFT code (120 atoms): 192 s on one H100.", "DD-r²SCAN in our DFT code: both charges' relaxations, the points of both curves, and the searches for lower electronic states (120 atoms): 199 s on one H100.", "DD-r²SCAN relaxation of the perfect supercell, and band edges in the primitive cell, in our DFT code (120 atoms): 19 s on one H200.", "HISS in our DFT code: both charges' relaxations, the points of both curves, and the searches for lower electronic states (120 atoms): 192 s on one H100.", "HISS relaxation of the perfect supercell, and band edges in the primitive cell, in our DFT code (120 atoms): 31 s on one H200.", "r²SCAN in our DFT code: both charges' relaxations, the points of both curves, and the searches for lower electronic states (120 atoms): 961 s on 32 vCPUs (AMD EPYC 9755).", "r²SCAN relaxation of the perfect supercell, and band edges in the primitive cell, in our DFT code (120 atoms): 18 s on 32 vCPUs (AMD EPYC)."]}